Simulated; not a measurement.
{"formula": "Mg2Ge", "space_group": "Fm-3m", "property": "relaxed structure and ground state", "method": {"name": "vdW-DF-cx", "program": "VASP 6.6.1", "in_general": "The crystal is relaxed with density functional theory in VASP, a plane-wave PAW code, using vdW-DF-cx, a nonlocal van der Waals functional, with spin. DFT starts from a learned potential's guess (PET-MAD or PET-OMat) where that lies near the starting structure, and from the starting structure too where the guess goes far. A few collinear magnetic orders are tried wherever a moment survives, and the relaxation keeps the starting symmetry unless such an order lowers it. All this is at 0 K, for perfectly ordered crystals, without zero-point energy, spin–orbit coupling or a Hubbard U. VASP gives the energies, forces and stresses, and our own optimiser moves the atoms and the cell, with the stress corrected for the finite cutoff."}, "values": {"volume_Å3_per_atom": 21.64, "density_g_per_cm3": 3.1, "formation_energy_eV_per_atom": -0.299, "band_gap_eV": 0.16, "least_direct_gap_eV": 1.09, "magnetic_order": "none"}, "structure": {"cell": {"a": 6.38}, "sites": [["Mg", "8c", 0.25, 0.25, 0.25], ["Ge", "4a", 0, 0, 0]], "relaxed_in": "vdW-DF-cx", "starting_structure": "a measured one from the Crystallography Open Database", "before_relaxation": {"space_group": "Fm-3m", "cell": {"a": 6.378}, "sites": [["Mg", "8c", 0.25, 0.25, 0.25], ["Ge", "4a", 0, 0, 0]]}}, "measured": ["Measured at an unlisted temperature: a = 6.378 Å (Wyckoff, Crystal Structures, volume 1, 1963; COD 9009014). That cell is probably in the old kX units, and so may be 0.2% too short. The relaxed volume is 0.1% larger."], "notes_on_the_results": {"notes": ["Relaxed Mg₂Ge: space group Fm-3m, 3 atoms in the primitive cell, 21.64 Å³ per atom, 3.10 g/cm³", "Neighbours: Mg has 4 Ge at 2.76 Å and 6 Mg at 3.19 Å. Ge has 8 Mg at 2.76 Å [cube].", "Formation energy: −0.299 eV per atom, from hcp Mg (space group P6_3/mmc) and Ge (space group Fd-3m).", "Magnetism: no moments survive from a start with parallel spins.", "Band gap (vdW-DF-cx): 0.16 eV, indirect, from Γ to X. The least direct gap is 1.09 eV, at Γ."]}, "run_times": {"this_calculation": ["The learned potential PET-MAD, first guess at the structure, which DFT may not use (3 atoms): 15 s on 4 vCPUs (AMD EPYC).", "VASP, vdW-DF-cx single point, 2 runs (3 atoms): 13 s (4×4×4 k-mesh, spin-polarised, light settings) and 16 s (7×7×7 k-mesh) on 16 vCPUs.", "The learned potential PET-OMat, finite-difference Hessian to precondition DFT's relaxation (3 atoms): 11 s on 4 vCPUs (AMD EPYC).", "VASP, vdW-DF-cx relaxation (3 atoms, 5×5×5 k-mesh, 3 steps): 30 s on 16 vCPUs (AMD EPYC).", "VASP, vdW-DF-cx single point with band energies (3 atoms, 7×7×7 k-mesh, bands at 118 k-points): 30 s on 16 vCPUs (AMD EPYC).", "Together these used 25 vCPU-minutes."]}}